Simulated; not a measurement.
{"formula": "Ba10As4O3", "space_group": "I4/mmm", "property": "Bader charges", "method": {"name": "r²SCAN+rVV10, with Bader's analysis of the density", "program": "our DFT code", "known_error": "In our tests on over 100 crystals, our DFT code's and VASP's mean charges of an element differed by 0.01 e in the median, and by about 0.3 e at most, in perchlorates, where our DFT code's match a calculation with all the electrons."}, "notes": ["Sites are numbered by element in the order of the structure's list, and are given only where an element's atoms differ by 0.05 e or more.", "A Bader charge is not an oxidation state: in a salt it's usually smaller, and in an alloy it also counts how the atoms share the space.", "Our own script averages the atoms' charges, and gives any maximum of the density on a bond between two like atoms of a non-metal or metalloid to those atoms.", "Electrons between the atoms, as in an electride, count as an atom's unless the density has a maximum there."], "structure": {"cell": {"a": 5.236, "c": 37.802}, "sites": [["Ba", "4c", 0, 0.5, 0], ["Ba", "4e", 0, 0, 0.0698], ["Ba", "4e", 0, 0, 0.217], ["Ba", "8g", 0, 0.5, 0.1401], ["As", "4e", 0, 0, 0.3032], ["As", "4e", 0, 0, 0.4322], ["O", "2a", 0, 0, 0], ["O", "4e", 0, 0, 0.1424]], "relaxed_in": "r²SCAN+rVV10", "starting_structure": "a calculated one from the Alexandria database"}, "values": {"mean_charges_e": {"Ba": 1.22, "As": -1.94, "O": -1.49}, "charges_of_unlike_sites_e": {"Ba1": 1.17, "Ba2": 1.16, "Ba3": 1.31, "Ba4": 1.25}, "mean_basin_volumes_Å3": {"Ba": 28.4, "As": 47.5, "O": 14.8}}, "ground_state": {"method": "r²SCAN+rVV10", "program": "our DFT code", "energy_above_hull_meV_per_atom": 61, "magnetic_order": "none"}, "run_times": {"this_property": ["Our DFT code, r²SCAN+rVV10 single point with Bader charges (17 atoms, 200 k-points): 16 s on 16 vCPUs (AMD EPYC)."]}}